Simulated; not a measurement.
{"formula": "CaZrTeO6", "space_group": "P-31c", "property": "Seebeck coefficient against doping and temperature", "of": {"carriers": "holes"}, "method": {"name": "Boltzmann equation at a constant relaxation time, on HSE06's bands with spin–orbit coupling, as our own script fitted them to its levels and r²SCAN's", "program": "The DFT code and BoltzTraP2 26.3.1", "known_error": "In our only tests with gaps over 1 eV in r²SCAN, on three oxides and TiCoSb, whose gaps reach 2.2 eV, it fell short of all 14 measured coefficients, typically by a third. Our checks add no k-points between the lines that a note describes, so a value can occasionally be off by several times what they show, above all where many bands cross near an edge, as in a supercell."}, "notes": ["Each mass is that of one parabolic band with as many holes and the same conductivity or Seebeck coefficient.", "The values without an axis are for grains of all orientations side by side.", "While one sign of carrier conducts, the coefficient depends on how the relaxation time changes with energy, and not on its length. The second set of values has scattering in proportion to the density of states, which in doped crystals missed measurements by more, nearly always falling short, and sometimes had the wrong sign.", "Doping only moves the Fermi level in the static crystal's bands, which is crude at 10²¹ per cm³. Phonon drag and polarons are left out, and whether the crystal can be so doped or so heated isn't calculated.", "The remaining notes are on the crystal's structure and ground state.", "The crystal lies 43 meV per atom above another structure of this formula, one from our own calculations in space group Pna2_1.", "The gap in r²SCAN is typically 20 to 30% too narrow, by our tests."], "caution": "Some of these results are doubtful; see the notes after them.", "structure": {"cell": {"a": 5.378, "c": 9.818}, "sites": [["Ca", "2b", 0, 0, 0], ["Zr", "2c", "1/3", "2/3", 0.25], ["Te", "2d", "2/3", "1/3", 0.25], ["O", "12i", 0.0247, 0.3799, 0.6407]], "relaxed_in": "r²SCAN", "starting_structure": "a calculated one from the Alexandria database"}, "values": {"net_doping_per_cm3": [1e+18, 1e+19, 1e+20, 1e+21], "seebeck_coefficient_microvolt_per_K": {"300 K": [824, 626, 428, 229], "600 K": [864, 666, 467, 268], "900 K": [886, 687, 489, 289]}, "seebeck_coefficient_with_scattering_by_density_of_states_microvolt_per_K": {"300 K": [810, 612, 414, 225], "600 K": [882, 683, 485, 288], "900 K": [907, 709, 510, 311]}, "seebeck_coefficient_by_axis_microvolt_per_K": {"a": {"300 K": [822, 624, 426, 228], "600 K": [862, 663, 465, 265], "900 K": [882, 684, 486, 286]}, "c": {"300 K": [828, 630, 431, 232], "600 K": [870, 672, 473, 273], "900 K": [null, null, null, null]}}, "conductivity_over_relaxation_time_1e18_per_ohm_m_s": {"300 K": [0.0041, 0.041, 0.41, 4.0], "600 K": [0.0033, 0.033, 0.33, 3.2], "900 K": [0.0028, 0.028, 0.28, 2.7]}, "conductivity_over_relaxation_time_by_axis_1e18_per_ohm_m_s": {"a": {"300 K": [0.0042, 0.042, 0.42, 4.0], "600 K": [0.0033, 0.033, 0.33, 3.2], "900 K": [0.0028, 0.028, 0.28, 2.7]}, "c": {"300 K": [0.004, 0.04, 0.4, 3.9], "600 K": [0.0033, 0.033, 0.33, 3.2], "900 K": [null, null, null, null]}}, "fermi_level_below_the_valence_band_top_eV": {"300 K": [-0.19, -0.13, -0.07, -0.01], "600 K": [-0.43, -0.31, -0.19, -0.07], "900 K": [-0.68, -0.5, -0.32, -0.13]}, "conductivity_mass_in_electron_masses": {"300 K": [6.8, 6.8, 6.9, 7.1], "600 K": [8.6, 8.6, 8.6, 8.8], "900 K": [10, 10, 10, 10]}, "seebeck_mass_in_electron_masses": {"300 K": [13, 13, 13, 12], "600 K": [8.8, 8.8, 8.8, 8.4], "900 K": [7.0, 7.0, 6.9, 6.7]}, "highest_power_factor_over_relaxation_time_1e10_W_per_m_K2_s": {"300 K": 21, "600 K": 23, "900 K": 23}, "doping_at_that_power_factor_per_cm3": {"300 K": 1e+21, "600 K": 1e+21, "900 K": 1e+21}, "seebeck_coefficient_at_that_power_factor_microvolt_per_K": {"300 K": 229, "600 K": 268, "900 K": 289}, "gap_of_these_bands_eV": 4.98}, "ground_state": {"method": "r²SCAN", "program": "dft", "energy_above_hull_meV_per_atom": 43, "magnetic_order": "none"}, "notes_on_the_results": {"notes": ["The holes are so heavy that they may hop rather than move in bands, which the calculation assumes.", "The bands are r²SCAN's, corrected by a fit to HSE06's own levels at 36 k-points. Near the edges the fit misses a point that is left out of it by about 3 meV, on average.", "The bands have a gap of 4.98 eV.", "Within 0.3 eV of their top, the valence bands have maxima at M (3 valleys), at L (3 valleys, 0.03 eV lower), at Γ (one valley, 0.04 eV lower), at Γ (one valley, 0.06 eV lower) and further off at other points. Valleys with a barrier of under 15 meV between them count as one. Where two bands cross, the interpolation can make the crossing look like a valley.", "The sums count the calculated bands' states within 1.2 eV of the band edges, with BoltzTraP2's limit on the Fermi function's argument (fd._FD_XMAX) set to 60. For the second set, our script finds the mean squared velocity at each energy in bins of 0.005 meV, on up to eight randomly shifted k-meshes.", "BoltzTraP2 interpolated the bands from 150 k-points that symmetry leaves distinct, and misses further points near the edges by about 2 meV. The crystal's lattice planes lie up to 9.8 Å apart, so each k-point near a band edge was put on a line of 16 across the zone, at right angles to those planes. As a check, the sums were repeated with lines of half as many, and with a Fourier series that is smoother from one line to the next, each time with other random shifts. That changes the given tables of Seebeck coefficients and conductivities by 5% or less, with a coefficient's size taken as at least 86 μV/K and at most 500. Any that it changes by over 5%, or doesn't give, is null, as is an axis's coefficient wherever its conductivity is. So is any mass or power factor that rests on one, or itself changes by over 10%, or whose best doping isn't settled.", "The highest power factor is sought among the dopings of 10¹⁷ to 10²¹ per cm³ that give the coefficient the carriers' own sign, and leave the Fermi level within 0.5 eV of the gap. At 300, 600 and 900 K it is still rising at one of those limits."]}, "run_times": {"this_property": ["r²SCAN+SOC single point with band energies, 3 runs (18 atoms, 48 k-points): from 10 s (bands at 6 k-points) to 26 s (bands at 28 k-points) on 16 vCPUs, summing to 54 s.", "Gaussian-process model of a hybrid's correction to the bands, 3 runs: 1 to 3 s each on 4 vCPUs (AMD EPYC), summing to 5 s.", "HSE06+SOC single point with band energies, 2 runs (18 atoms, 18 k-points, light settings): 99 s (bands at 12 k-points) and 3.8 min (bands at 18 k-points) on 16 vCPUs.", "r²SCAN+SOC single point with band energies (18 atoms, 48 k-points, bands at 103 k-points): 82 s on 16 vCPUs (Intel Xeon).", "BoltzTraP2, band interpolation and Boltzmann transport, 3 runs (18 atoms, 18 bands): from 51 s (78 irreducible k-points) to 61 s (150 irreducible k-points) on 4 vCPUs (Intel Xeon), summing to 2.8 min.", "BoltzTraP2, band interpolation and search for valleys (18 atoms, 18 bands, 53 irreducible k-points): 4 s on 4 vCPUs (Intel Xeon).", "Together these used 2.3 vCPU-hours."]}}